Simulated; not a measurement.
{"formula": "CaLa2HfO6", "space_group": "R3", "property": "spin–orbit splittings at the band edges", "method": {"name": "r²SCAN with spin–orbit coupling", "program": "dft", "known_error": "In our tests on 11 semiconductors with no atom heavier than tellurium, r²SCAN's split-off energies were typically 5% under the measured ones (in Carrier and Wei, arXiv:cond-mat/0403409), while its gaps are usually too narrow, and its spin splittings have had only one test against measurement (Sakano et al., arXiv:1205.3005)."}, "notes": ["The bands, and so the gap, were made self-consistent with spin–orbit coupling, with no atom moved.", "Coordinates of k are in the reciprocal axes of the conventional cell.", "The remaining notes are on the crystal's structure and ground state.", "The gap in r²SCAN is typically 20 to 30% too narrow, by our tests."], "values": {"r²SCAN_gap_without_the_coupling_eV": 5.09, "r²SCAN_gap_with_the_coupling_eV": 5.08, "valence_top_at": "near k = (0.5, −0.42, 0.54)", "conduction_bottom_at": "Γ", "valence_spin_splitting_meV": 9, "conduction_spin_splitting_meV": 0, "conduction_spin_splitting_coefficient_α_eV_Å": 0.05}, "structure": {"cell": {"a": 5.916, "c": 14.684}, "sites": [["Ca", "3a", 0, 0, 0], ["La", "3a", 0, 0, 0.2313], ["La", "3a", 0, 0, 0.73], ["Hf", "3a", 0, 0, 0.5034], ["O", "9b", 0.0325, 0.7429, 0.597], ["O", "9b", 0.0631, 0.3349, 0.1027]], "relaxed_in": "r²SCAN", "starting_structure": "a calculated one from the Alexandria database"}, "ground_state": {"method": "r²SCAN", "program": "dft", "energy_above_hull_meV_per_atom": 27, "magnetic_order": "none"}, "notes_on_the_results": {"notes": ["Without the coupling, neither edge is a threefold level that lies clear of the other bands, so no split-off energy is given.", "Spins at the valence edge: the band's two branches lie 9.1 meV apart. The edge is a valley away from the k-points at which time reversal makes them meet, so it has no linear coefficient. Of such points the band comes nearest to the edge at the zone-boundary point k = (0, 0.5, 1), 13 meV lower, near which its branches part by 2αk, with α of 0.13 eV Å roughly along [2 −1 0] and under 0.05 across it.", "Spins at the conduction edge: the band's two branches lie within 1 meV of each other. Near Γ they part by 2αk, with a linear coefficient α of 0.05 eV Å in every direction. The spins mix Rashba's pattern with a radial one. Their component along any one axis makes up at most 35% of their squared length, with each direction of k weighted by its splitting squared. Rashba's pattern makes up 16% of the spins' squared length, with the same weights.", "The remaining notes are on the crystal's structure and ground state.", "The crystal lies 27 meV per atom above another structure of this formula, one from OQMD in space group P2_1/c."]}, "run_times": {"this_property": ["r²SCAN+SOC single point with band energies (10 atoms, 4×4×4 k-mesh, with a search for the band edges over many further k-points): 22 s on 16 vCPUs (AMD EPYC)."]}}